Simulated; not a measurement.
{"fragment": "cod", "formula": "C8H12", "abbreviations": {"cod": "1,5-cyclooctadiene, C8H12"}, "face": "Rh(100)", "about": "Part of a network of reactions for the thermal atomic layer deposition of Rh on itself. The slab was cut from the crystal at rev-vdW-DF2's lattice (a = 3.811 Å), and is 7.6 Å thick, with its lowest 60% of atoms held. In rev-vdW-DF2 its surface energy is 14% above that of the lowest face that was tried, (111). In rev-vdW-DF2's tests of this slab with Cl, CO and an adatom, a finer k-mesh than the energies' moved an energy of adsorption by up to 0.01 eV (0.6%), a wider cell (where the site was the same) by 0.007 eV (0.4%), and more held layers by 0.02 eV (1.1%), where the percentages are of those energies' mean size.", "method": "Plane-wave PAW DFT. rev-vdW-DF2 made the structures and vibrations, from starts that learned potentials proposed, and r²SCAN+rVV10, optB88-vdW and RPBE are single points on those structures. optB88-vdW is close kin to rev-vdW-DF2, so their agreement shows little, and RPBE has no dispersion, so it binds large fragments too weakly. A star marks what is adsorbed. Each fragment is alone in its cell on a clean face, where a film that grows is crowded and rough. Energies are electronic, with no zero-point energy unless they say so. The slab is Rh80, with its lowest 48 atoms held, in a cell of 1.16 nm² by 25 Å, with a dipole correction. Its k-mesh is 2×2 shifted for structures and 3×3 for energies, which are extrapolated from a Gaussian smearing of 0.2 eV. Each energy had a search for lower electronic states. rev-vdW-DF2's also tested for a magnet, and the other methods have spin only where it found one. Free molecules and solids were relaxed in rev-vdW-DF2 too, in cells and meshes of their own, and each method has one cutoff for them and the slab. Atoms count as bonded within 1.22 times the sum of their covalent radii plus 0.1 Å, and hollows of different stacking aren't told apart. Wavenumbers are with the slab held still, so by the reduced mass the stretch of a bond to one of its atoms is too low, by up to about half where that atom is much the lighter.", "search": "The learned potential PET-MAD relaxed 112 starts, which were made by docking it at random sites. It then tried 96 changes to the lowest. Another learned potential relaxed 144 more starts. DFT relaxed 5 of the proposed structures.", "known_errors": ["Against 9 binding energies of H, O and small molecules on Ru, Rh and Ir, derived from measurements, the mean absolute error was 0.33 eV (29% of the mean size) in rev-vdW-DF2, 0.49 (43%) in r²SCAN+rVV10, 0.33 (29%) in optB88-vdW and 0.29 (25%) in RPBE. In rev-vdW-DF2, all of them were too strong. RPBE's error is mostly that of NH₃ and two alkanes, which it binds too weakly or not at all. In rev-vdW-DF2, 7 differences between them of over 0.2 eV (0.61 on average) were 25% off, and 100% had the right sign. So rev-vdW-DF2 missed our pass mark (0.2 eV and 25%, with differences under 50% off and 85% right in sign). Trends between faces are barely tested. No measured case had a halogen, a precursor or a large ligand, or was on Mo or a compound.", "A random 75 early fragments were searched again, about three times as hard and from another seed. In rev-vdW-DF2 that found a state over 0.1 eV lower (3% of a mean formation energy) in 6 of them, by at most 0.8 eV. The larger ones among them had had about 50 to 65 starts on PET-MAD, where later ones have 112."], "first_starts_that_became_something_else_on_PET-MAD": {"cyclo[CCH2CH2CHCHCH2CH2CH]* + H*": 22, "cyclo[CH2CH2CHCHCH2CHCHCH]* + H*": 1, "[CH]1[CH][CH]2[CH2][CH2][CH][CH]2[CH2]1* + H*": 1}, "adsorption_energy_eV": {"reaction": "cod(g) → cod*", "rev-vdW-DF2": -2.36, "r²SCAN+rVV10": -2.82, "optB88-vdW": -2.28, "RPBE": -0.3, "range": "2.52 eV, 130% of their mean size (0.54 eV without RPBE)", "signs": "agree"}, "formation_energy_eV": {"reaction": "8 CH4(g) → cod* + 10 H2(g)", "rev-vdW-DF2": 5.82, "r²SCAN+rVV10": 6.39, "optB88-vdW": 5.84, "RPBE": 8.99, "range": "3.17 eV, 47% of their mean size (0.57 eV without RPBE)", "signs": "agree"}, "desorption": {"about": "Whole, by detailed balance with an ideal gas, assuming that every collision sticks with no barrier, on 15 sites a nm². It may react sooner. The adsorbate's atoms vibrate harmonically on a rigid slab, with imaginary modes and those under 50 cm⁻¹ raised to that, which understates the entropy of what is loosely bound.", "°C": [200, 300, 400], "rev-vdW-DF2_zero_point_change_on_adsorbing_eV": -0.11, "free_energy_of_adsorption_at_10_Pa_eV": {"rev-vdW-DF2": [-1.05, -0.76, -0.48], "r²SCAN+rVV10": [-1.51, -1.22, -0.93], "optB88-vdW": [-0.97, -0.68, -0.4]}, "log10_rate_constant_per_s": {"rev-vdW-DF2": [-7.3, -2.9, 0.2], "r²SCAN+rVV10": [-12.2, -6.9, -3.2], "optB88-vdW": [-6.5, -2.1, 0.9], "range": [5.7, 4.8, 4.1]}, "unbound_at_this_structure_or_too_weakly_bound_for_a_rate_in": ["RPBE"]}, "in_rev-vdW-DF2": {"bonded": "C to 1 Rh (×4)", "bonds_to_the_slab_Å": {"C1–Rh(s)": [2.16], "C3–Rh(s)": [2.12], "C11–Rh(s)": [2.16], "C13–Rh(s)": [2.12]}, "own_bonds_Å": {"C1–C3": 1.46, "C3–C5": 1.51, "C5–C8": 1.54, "C8–C11": 1.52, "C11–C13": 1.46, "C13–C15": 1.51, "C1–C18": 1.52, "C15–C18": 1.54}, "bader_charge_e": -0.15, "bader_charges_e": {"C1": -0.1, "C3": -0.1, "C5": 0.04, "C8": 0.05, "C11": -0.1, "C13": -0.1, "C15": 0.04, "C18": 0.05}, "work_function_eV": {"clean": 5.37, "with_it": 4.41}, "d_band_centre_of_the_bonded_atoms_when_clean_eV": -1.69, "largest_move_of_a_slab_atom_Å": 0.08, "wavenumbers_cm-1": "64 85 102 156 167 179 219 269 282 331 359 450 478 509 610 630 699 721 751 784 794 820 854 910 943 945 969 1012 1014 1115 1151 1167 1177 1187 1208 1231 1266 1269 1274 1289 1314 1335 1342 1352 1398 1400 1417 1434 2753 2756 2808 2810 2859 2860 2881 2882 2897 2902 2963 2964", "poses_and_their_eV_above_it_on_the_structures_mesh": [["C to 1 Rh (×4)", 0.0], ["C to 2 Rh (×2); C to 1 Rh (×2)", 0.04], ["C to 1 Rh (×4)", 0.07], ["C to 2 Rh (×4); H to 1 Rh (×4)", 0.13]], "structure_Å": "C1 0.00 0.00 2.12; H2 -0.40 -1.04 2.14; C3 1.46 -0.03 2.06; H4 1.83 -1.08 2.06; C5 2.38 0.82 2.92; H6 3.39 0.73 2.50; H7 2.44 0.32 3.91; C8 2.07 2.31 3.17; H9 1.48 2.40 4.09; H10 3.04 2.79 3.38; C11 1.37 3.16 2.12; H12 1.77 4.19 2.14; C13 -0.10 3.19 2.06; H14 -0.47 4.24 2.06; C15 -1.01 2.34 2.92; H16 -1.08 2.83 3.91; H17 -2.03 2.43 2.50; C18 -0.71 0.85 3.17; H19 -1.67 0.37 3.38; H20 -0.11 0.75 4.09; Rh(s) -0.65 0.23 0.08; Rh(s) 2.01 0.23 0.03; Rh(s) 2.01 2.93 0.08; Rh(s) -0.64 2.93 0.03"}, "run_times": ["a search for a fragment's poses with the learned potential PET-MAD (100 atoms): 699 s on 16 vCPUs (AMD EPYC).", "relaxations with a learned potential, and not DFT (100 atoms): 34 s on one shared H100.", "rev-vdW-DF2 relaxation of a slab, 6 runs (80 to 100 atoms): 67 to 252 s each on 16 vCPUs (AMD EPYC, Intel Xeon).", "rev-vdW-DF2 single point on a slab, with a search for lower electronic states, 4 runs (80 to 100 atoms): 36 to 509 s each on 16 vCPUs (AMD EPYC).", "r²SCAN+rVV10 single point on a slab, with a search for lower electronic states, 2 runs (80 to 100 atoms): 157 to 442 s each on 16 vCPUs (AMD EPYC, Intel Xeon).", "optB88-vdW single point on a slab, with a search for lower electronic states, 2 runs (80 to 100 atoms): 115 to 129 s each on 16 vCPUs (Intel Xeon).", "RPBE single point on a slab, with a search for lower electronic states, 2 runs (80 to 100 atoms): 88 to 153 s each on 16 vCPUs (AMD EPYC, Intel Xeon).", "rev-vdW-DF2 force constants of an adsorbate by finite differences in the DFT code, 4 runs (100 atoms): 685 to 1,597 s each on 16 vCPUs (AMD EPYC, Intel Xeon)."]}